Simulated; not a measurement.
{"formula": "LaFe3Ga2", "space_group": "P6/mmm", "property": "relaxed structure and formation energy", "method": {"name": "r²SCAN", "program": "dft", "known_error": "On magnetic metals in our tests, it missed measured formation enthalpies by 0.08 eV per atom and volumes by 2% on average. Its competing phases and elements may have used any of our builds. Put on one zero, their energies agreed within 0.13 meV per atom in nine of ten, but about one magnetic run in fifty ended in another state."}, "notes": ["A learned potential took the relaxation's first steps, and DFT finished it. No distortion of lower symmetry was looked for, except any that an order of spins or orbitals brings, so the crystal may be unstable against one.", "The hull is built from a list of measured and predicted phases of these elements, in the same method. Most of those were relaxed by a learned potential and then loosely by DFT, which in a few left the potential's cell as it was.", "In our tests the cohesive energies of 22 transition metals missed by 0.4 eV per atom on average, and a compound carries its elements' errors in proportion.", "The states at the Fermi level are averaged over about 0.1 eV.", "A label such as La1 counts that element's sites, in the structure's order.", "The formation energy is relative to double hcp La, ferromagnetic bcc Fe and α-Ga.", "Our list of phases has no other structure of this formula, so none was compared.", "r²SCAN puts the magnetic metals Cr, Fe and Co too low in energy beside many of their compounds, so one that has been made can seem unstable, most of all where that element is among its competing phases. In our tests, the formation energies of CoSb, Co₂P, Zr₂Co, HfCo₂, FeGe, FeSi and Cr₃Si lay about 0.1 to 0.2 eV per atom above measured ones, but those of Pt's alloys with Cr or Fe (CrPt₃, FePt, FePt₃ and Fe₃Pt) lay about as far below.", "r²SCAN can give a metal moments that are too large, or that the real one lacks, and can choose the wrong order."], "values": {"formation_energy_eV_per_atom": -0.152, "energy_above_hull_meV_per_atom": 258, "cohesive_energy_eV_per_atom": 4.09, "band_gap_eV": 0.0, "states_at_fermi_level_per_eV_per_atom": 0.7, "unenhanced_sommerfeld_coefficient_mJ_per_K2_per_mol_of_atoms": 1.65, "density_g_per_cm3": 7.48, "volume_Å3_per_atom": 16.5, "magnetic_order": "antiferromagnetic", "kind_of_order_is_decided_in_this_method": true, "net_moment_μB_per_formula_unit": 0.0, "dimensions_of_bonding": 3, "is_polar": false, "nearest_neighbours_Å": {"Fe–Fe": 2.53, "Fe–Ga": 2.54, "La–Fe": 2.79, "La–Ga": 3.13}, "neighbours": {"La1": "6 Fe at 2.79 Å and 12 Ga at 3.50 Å", "La2": "6 Ga at 3.13 Å and 12 Fe (6 at 3.21 and 6 at 3.35 Å)", "Fe1": "4 Fe at 2.53 Å, 4 Ga at 2.70 Å and 4 La at 3.35 Å", "Fe2": "4 Fe (2 at 2.53 and 2 at 2.79 Å), 4 Ga at 2.54 Å and 3 La (1 at 2.79 and 2 at 3.21 Å)", "Ga": "6 Fe (4 at 2.54 and 2 at 2.70 Å), 2 Ga at 2.81 Å and 4 La (2 at 3.13 and 2 at 3.50 Å) [1 more Ga at 3.43 Å]"}, "lowest_mixture_of_other_formulas": [{"formula": "LaGa2", "space_group": "P6/mmm", "share_of_atoms": 0.5, "formation_energy_eV_per_atom": -0.819, "structure_is_from": "the Materials Project"}, {"formula": "Fe", "share_of_atoms": 0.5}], "energy_above_that_mixture_meV_per_atom": 258}, "structure": {"cell": {"a": 9.058, "c": 4.179}, "sites": [["La", "1a", 0, 0, 0], ["La", "2d", "1/3", "2/3", 0.5], ["Fe", "3f", 0.5, 0, 0], ["Fe", "6l", 0.1777, 0.3554, 0], ["Ga", "6k", 0.3104, 0, 0.5]], "relaxed_in": "r²SCAN", "before_relaxation": {"source": "a guess, made by putting other elements into a known structure and scaling its cell", "space_group": "P6/mmm", "cell": {"a": 9.321, "c": 3.916}, "sites": [["La", "1a", 0, 0, 0], ["La", "2d", "1/3", "2/3", 0.5], ["Fe", "3f", 0.5, 0, 0], ["Fe", "6l", 0.1816, 0.3632, 0], ["Ga", "6k", 0.3143, 0, 0.5]]}}, "run_times": {"relaxation_and_ground_state": ["The learned potential PET-OMat, first guess at the structure, which DFT may not use (18 atoms): 14 s on 4 vCPUs (AMD EPYC).", "r²SCAN single point, 3 runs (18 atoms, spin-polarised): from 84 s (144 k-points, light settings) to 1.9 min (128 k-points, light settings) on 4 vCPUs (Intel Xeon), summing to 4.9 min.", "r²SCAN relaxation, 4 runs (spin-polarised): from 25 s (18 atoms, 144 k-points, 5 steps) to 2.6 min (18 atoms, 144 k-points, 10 steps) on 16 vCPUs (Intel Xeon), summing to 4.5 min.", "r²SCAN single point, 7 runs (18 atoms, light settings): from 20 s (144 k-points) to 1.9 min (144 k-points, spin-polarised) on 4 vCPUs (Intel Xeon), summing to 6.5 min.", "r²SCAN single point, 42 runs (spin-polarised): from 17 s (36 atoms, 80 k-points, light settings) to 6.8 min (18 atoms, 144 k-points, light settings) on 16 vCPUs (Intel Xeon), summing to 39 min.", "r²SCAN single point with band energies (36 atoms, 6×6×6 k-mesh, bands at 58 k-points, spin-polarised): 88 s on 16 vCPUs (Intel Xeon).", "Together these used 13 vCPU-hours."]}}